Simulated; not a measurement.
{"formula": "URu2Si2", "space_group": "I4/mmm", "property": "the optical frequencies, with the atoms that move in each", "method": {"name": "lattice dynamics at Γ, starting from the crystal as relaxed in r²SCAN", "program": "our DFT code", "run_in": "r²SCAN", "as_run": ["Our DFT code calculated the vibrations at Γ from displacements in r²SCAN, for the relaxed crystal, in its magnetic order."], "in_general": "The harmonic frequencies at the zone centre of the primitive cell are calculated in the ground state's own method and magnetic order, for a metal or an insulator. They leave out the longitudinal shift, anharmonicity and the rest of the zone, so they can't show that a crystal is stable. Against 15 or more crystals' measurements, r²SCAN's and HSE06's highest frequency was typically 2 or 3% off, more if soft. Our DFT code gives the force constants, or VASP the forces on displaced atoms, from which our own scripts take them. The scripts impose the crystal's symmetry and the acoustic sum rule, and find the modes."}, "notes": ["Our DFT code calculated the vibrations at Γ from displacements in r²SCAN, for the relaxed crystal, in its magnetic order."], "structure": {"cell": {"a": 4.165, "c": 9.554}, "sites": [["U", "2a", 0, 0, 0], ["Ru", "4d", 0, 0.5, 0.25], ["Si", "4e", 0, 0, 0.3702]], "relaxed_in": "r²SCAN", "starting_structure": "a measured one from the Crystallography Open Database"}, "values": {"lowest_optical_vibration_at_Γ_in_cm⁻¹": 110, "highest_vibration_at_Γ_without_the_longitudinal_shift_in_cm⁻¹": 416}, "notes_on_the_results": {"notes": ["Optical vibrations at Γ in cm⁻¹, each with the element that has the largest share of its kinetic energy: 110 (52% U), 116 (×2, 52% U), 157 (100% Ru), 216 (×2, 78% Ru), 341 (81% Si), 374 (×2, 83% Si), 391 (×2, 78% Si), 416 (100% Si).", "Each element's frequency in cm⁻¹, if one of its atoms moved in every primitive cell, all in step, with the other atoms held, as a root mean square over sites and directions: U 85, Ru 203 and Si 356. The root mean square of all the frequencies at Γ, with the three acoustic ones as zero, is 262 cm⁻¹."]}, "run_times": {"this_calculation": ["Our DFT code, r²SCAN finite-difference Γ-point phonons with their ground state (5 atoms, 1,152 k-points, spin-polarised): 2.5 min on 16 vCPUs (AMD EPYC)."]}}